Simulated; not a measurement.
{"formula": "TiNb2Ir", "space_group": "P4_2/mmc", "property": "plasma frequency and Fermi velocity", "method": {"name": "r²SCAN", "program": "The DFT code and BoltzTraP2 26.3.1", "known_error": "In our tests on 28 metals, its plasma frequencies missed the measured ones by 13% in the median and were mostly too high, most of all in the magnets Fe and FeSn, at 1.7 and 2.6 times the measured."}, "notes": ["BoltzTraP2 interpolated the bands from 1300 irreducible k-points. The sums over the Fermi surface are at 300 K, without spin–orbit coupling. The plasma frequency is Drude's, unscreened. All electrons are taken to have one mean free path λ, which isn't calculated. Correlations that make electrons heavier are left out.", "These are the figures of the magnetic order that is given, and can change much with that order."], "caution": "The crystal's structure or ground state is in some doubt; see the notes after the results.", "values": {"plasma_frequency_eV": 3.92, "rms_fermi_velocity_1e5_m_per_s": 4.16, "resistivity_times_mean_free_path_1e-16_ohm_m2": 14.4, "lowest_plasma_frequency_eV": 3.68, "highest_plasma_frequency_eV": 4.35, "resistivity_times_mean_free_path_along_best_axis_1e-16_ohm_m2": 11.9, "resistivity_times_mean_free_path_along_worst_axis_1e-16_ohm_m2": 16.2}, "structure": {"cell": {"a": 5.091, "c": 5.129}, "sites": [["Ti", "2e", 0, 0, 0.25], ["Nb", "4k", 0.2495, 0.5, 0.5], ["Ir", "2c", 0, 0.5, 0]], "relaxed_in": "r²SCAN", "starting_structure": "a calculated one from the Open Quantum Materials Database"}, "ground_state": {"method": "r²SCAN", "program": "dft", "energy_above_hull_meV_per_atom": 0, "magnetic_order": "antiferromagnetic", "kind_of_order_is_decided_in_this_method": false}, "notes_on_the_results": {"notes": ["The plasma frequency is 3.68 eV in the ab plane and 4.35 along c, with a root mean square of 3.92. On their own k-mesh, these sums have 0.56 states per eV and atom at the Fermi level.", "The resistivity times λ is 16.2 × 10⁻¹⁶ Ω m² in the ab plane and 11.9 along c, with a harmonic mean of 14.4.", "The remaining notes are on the crystal's structure and ground state.", "The magnetic order is undecided, since the lowest states are too close to rank with confidence. DFT often gives a metal weak moments that the real one lacks, so this one's may not be real."]}, "run_times": {"this_property": ["r²SCAN single point with band energies, 13 runs (16 atoms, 384 k-points, spin-polarised): from 31 s (bands at 90 k-points) to 82 s (bands at 320 k-points) on 16 vCPUs (AMD EPYC), summing to 12 min.", "BoltzTraP2, band interpolation and Boltzmann transport, 5 runs (16 atoms): from 4 s (22 bands, 42 irreducible k-points) to 23 s (24 bands, 1,300 irreducible k-points) on 4 vCPUs (AMD EPYC), summing to 44 s.", "Together these used 3.2 vCPU-hours."]}}